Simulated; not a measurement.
{"material": "amorphous Al₀.₆Si₀.₄O₁.₇ on Si", "family": "amorphous insulators on silicon, germanium and other cubic channels", "design": {"channel": "Si", "host": "Al", "guest": "Si", "share": 0.4, "nitrogen": 0}, "what": "one periodic stack of amorphous Al₀.₆Si₀.₄O₁.₇ and Si(001), with two interfaces", "formula": "Al30O101Si108", "method": "A stack is periodic, with two abrupt interfaces on Si(001), and has no native oxide, interlayer, hydrogen or fixed charge. The insulator has just enough extra anions to take the electrons of the faces' cut bonds. The insulator was melted and quenched between the faces by the learned potential PET-MAD, with every mass set to 25 u, under restraints that keep the channel whole, its back bonds free of anions, the anions apart and the film unpolarised. Then r²SCAN relaxed it for up to about eight steps at one k-point, with the channel's inner planes held, and lined up the two sides by the potentials at their atoms. The insulator's edges are medians over 6 cells of the glass alone, which PET-MAD quenched and r²SCAN relaxed. They are from PBE0 with 1/ε∞ of exact exchange, in one snapshot of PET-MAD's zero-point and 300 K vibrations. The channel's edges are HSE06's at r²SCAN's lattice, with the valence edge raised as spin–orbit coupling raises r²SCAN's. The code is our DFT code, but for the channel's lattice and spin–orbit shift and the glass's ε∞, which are VASP's.", "check_against_measurements": {"summary": "This method failed its check, against internal photoemission from one group on 12 channels and photoemission from seven groups on silicon. Between channels, a change in the insulator's conduction edge over the channel's valence edge was 0.68 eV off (root mean square), where 0.5 was allowed and predicting no change gives 0.70. A change of insulator was 0.69 eV off for electrons, against 0.64, and 0.87 for holes, against 0.92. Without silica, both were about twice as far off as predicting no change. Against internal photoemission, the conduction edges of insulators other than silica lay 0.5 eV too low on silicon, on average, and 0.5 eV too high on germanium. Barriers for holes were 0.7 eV too high on average, and Al₂O₃'s and HfO₂'s on silicon 0.9 to 2.3 eV too high. Nine of the alloy channels weren't compared, SiGe among them. The channel's gap, which the barrier for electrons subtracts, is unchecked, as are the density, the permittivity and the bonds.", "properties": {}}, "caveats": ["The potential feels no long-range field, and it sets where the ions near the interface end up, and so the interface's dipole. Melting eight pairs again in r²SCAN moved their mean barriers by up to 0.7 eV, and the standard errors leave that out.", "A stack has a gap if r²SCAN gives it over 0.3 eV at its one k-point. The others are averaged in, and the mean is unsound if they are the majority.", "By our own rule, a cell is partly crystallised if its cations' strongest Bragg peak is over half a perfect crystal's. Glassy ones have 0.15 to 0.4 of it, and some lie between.", "The hybrid's gaps of these glasses can miss those of real films by about 2 eV either way. Silica's is 9.9 eV against a measured 8.9 (Afanas'ev and Stesmans, 2000)."], "why_null": "On silicon, melts by this potential put the conduction edges of Al₂O₃, AlN and ZrO₂ 0.9 to 1.7 eV below those from internal photoemission, so such melts' barriers are left null where the cations are mostly Al or mostly Zr.", "against_photoemission": "This very pair wasn't compared. In the check's Al₂O₃ on Si, the insulator's conduction edge over the channel's valence edge is 1.37 eV below the median of 4 series of measurements (whose values span 0.6 eV), and the barrier for holes is 1.87 eV above the median of 6 series of measurements (whose values span 1.0 eV). This design may miss by another amount.", "this_stack": {"electron_barrier_ev": null, "hole_barrier_ev": null, "r2scan_gap_at_one_k_point_ev": 1.216}, "mean_of_all_stacks": {"electron_barrier_ev": null, "hole_barrier_ev": null, "percent_with_a_gap": 90.0}, "partly_crystallised": false, "strongest_bragg_peak_of_the_cations": 0.193, "mean_atom_of_the_channel_faces": {"bonds_to_insulator_anions": 2.0, "bonds_to_insulator_cations": 0.062, "bonds_along_the_face": 0.0, "share_with_under_four_bonds": 0.0}, "largest_force_left_ev_angstrom": 0.13, "quench_ps": 13.8, "structure_from_learned_potential": {"lattice_angstrom": [[10.88, 0.0, 0.0], [0.0, 10.88, 0.0], [0.0, 0.0, 33.528]], "sites_fractional": [["Si", 0.9983, 0.9713, 0.4067], ["Si", 0.2814, 0.2865, 0.4117], ["Si", 0.0204, 0.5263, 0.405], ["Si", 0.2239, 0.7315, 0.4021], ["Si", 0.5323, 0.0329, 0.4038], ["Si", 0.7415, 0.2327, 0.4053], ["Si", 0.4977, 0.4827, 0.402], ["Si", 0.779, 0.7785, 0.4065], ["Si", 0.1319, 0.3789, 0.3679], ["Si", 0.3761, 0.134, 0.3683], ["Si", 0.1241, 0.8711, 0.3607], ["Si", 0.3816, 0.6291, 0.3663], ["Si", 0.6338, 0.3708, 0.363], ["Si", 0.8882, 0.1227, 0.3682], ["Si", 0.6347, 0.8831, 0.3655], ["Si", 0.8761, 0.63, 0.3655], ["Si", 0.0056, 0.2529, 0.3267], ["Si", 0.2544, 0.0048, 0.3258], ["Si", 0.9979, 0.7481, 0.3224], ["Si", 0.2535, 0.5033, 0.3253], ["Si", 0.4999, 0.2506, 0.3242], ["Si", 0.7587, 0.0057, 0.3247], ["Si", 0.5048, 0.7559, 0.3258], ["Si", 0.7534, 0.5029, 0.3247], ["Si", 0.125, 0.125, 0.2839], ["Si", 0.375, 0.375, 0.2839], ["Si", 0.125, 0.625, 0.2839], ["Si", 0.375, 0.875, 0.2839], ["Si", 0.625, 0.125, 0.2839], ["Si", 0.875, 0.375, 0.2839], ["Si", 0.625, 0.625, 0.2839], ["Si", 0.875, 0.875, 0.2839], ["Si", 0.0, 0.0, 0.2434], ["Si", 0.25, 0.25, 0.2434], ["Si", 0.0, 0.5, 0.2434], ["Si", 0.25, 0.75, 0.2434], ["Si", 0.5, 0.0, 0.2434], ["Si", 0.75, 0.25, 0.2434], ["Si", 0.5, 0.5, 0.2434], ["Si", 0.75, 0.75, 0.2434], ["Si", 0.125, 0.375, 0.2028], ["Si", 0.375, 0.125, 0.2028], ["Si", 0.125, 0.875, 0.2028], ["Si", 0.375, 0.625, 0.2028], ["Si", 0.625, 0.375, 0.2028], ["Si", 0.875, 0.125, 0.2028], ["Si", 0.625, 0.875, 0.2028], ["Si", 0.875, 0.625, 0.2028], ["Si", 0.0, 0.25, 0.1622], ["Si", 0.25, 0.0, 0.1622], ["Si", 0.0, 0.75, 0.1622], ["Si", 0.25, 0.5, 0.1622], ["Si", 0.5, 0.25, 0.1622], ["Si", 0.75, 0.0, 0.1622], ["Si", 0.5, 0.75, 0.1622], ["Si", 0.75, 0.5, 0.1622], ["Si", 0.125, 0.125, 0.1217], ["Si", 0.375, 0.375, 0.1217], ["Si", 0.125, 0.625, 0.1217], ["Si", 0.375, 0.875, 0.1217], ["Si", 0.625, 0.125, 0.1217], ["Si", 0.875, 0.375, 0.1217], ["Si", 0.625, 0.625, 0.1217], ["Si", 0.875, 0.875, 0.1217], ["Si", 0.9971, 0.9984, 0.0788], ["Si", 0.2523, 0.2481, 0.0778], ["Si", 0.0011, 0.4971, 0.0807], ["Si", 0.2435, 0.7552, 0.0807], ["Si", 0.4967, 0.0029, 0.0783], ["Si", 0.7539, 0.2443, 0.081], ["Si", 0.4982, 0.5012, 0.0845], ["Si", 0.7476, 0.7533, 0.084], ["Si", 0.1189, 0.3724, 0.0373], ["Si", 0.3786, 0.1245, 0.0322], ["Si", 0.1148, 0.8664, 0.036], ["Si", 0.3719, 0.6243, 0.0455], ["Si", 0.6177, 0.3686, 0.0467], ["Si", 0.8716, 0.124, 0.0361], ["Si", 0.626, 0.8703, 0.0416], ["Si", 0.8716, 0.6296, 0.0452], ["Si", 0.0193, 0.2242, 0.9944], ["Si", 0.2215, 0.0102, 0.9963], ["Si", 0.9558, 0.757, 0.9959], ["Si", 0.2672, 0.4899, 0.0036], ["Si", 0.4867, 0.2947, 0.9958], ["Si", 0.7608, 0.9746, 0.9983], ["Si", 0.5196, 0.7184, 0.0058], ["Si", 0.7278, 0.5126, 0.0122], ["O", 0.947, 0.4736, 0.9067], ["Al", 0.4068, 0.1013, 0.7091], ["O", 0.5714, 0.6951, 0.8429], ["O", 0.7371, 0.2725, 0.685], ["O", 0.8596, 0.0902, 0.74], ["O", 0.654, 0.5928, 0.5115], ["O", 0.791, 0.1361, 0.8174], ["Si", 0.8414, 0.2809, 0.8329], ["O", 0.3911, 0.2116, 0.7502], ["O", 0.4783, 0.9728, 0.7386], ["Si", 0.4618, 0.315, 0.5953], ["Al", 0.3554, 0.861, 0.7315], ["Si", 0.7411, 0.013, 0.8422], ["O", 0.4718, 0.8422, 0.5789], ["Si", 0.6251, 0.971, 0.9147], ["O", 0.6714, 0.0669, 0.8802], ["Al", 0.3617, 0.3591, 0.718], ["Si", 0.8674, 0.7572, 0.5779], ["Al", 0.7213, 0.2611, 0.5717], ["O", 0.2327, 0.9287, 0.7635], ["O", 0.0765, 0.887, 0.5169], ["O", 0.7722, 0.466, 0.9677], ["O", 0.8115, 0.7667, 0.6227], ["Si", 0.9028, 0.0323, 0.6986], ["Al", 0.1711, 0.91, 0.4775], ["O", 0.4753, 0.548, 0.9182], ["O", 0.5195, 0.6337, 0.6999], ["O", 0.6961, 0.5932, 0.9119], ["O", 0.4743, 0.9735, 0.4431], ["O", 0.4555, 0.7854, 0.7798], ["O", 0.5922, 0.568, 0.7761], ["O", 0.9395, 0.6801, 0.9553], ["O", 0.3179, 0.9064, 0.5064], ["Si", 0.8609, 0.2655, 0.6571], ["O", 0.8244, 0.423, 0.5109], ["O", 0.8538, 0.2726, 0.88], ["Al", 0.3722, 0.6254, 0.6839], ["O", 0.1704, 0.5678, 0.6144], ["O", 0.7748, 0.3926, 0.8127], ["O", 0.8464, 0.6275, 0.5566], ["Si", 0.5001, 0.6571, 0.8015], ["Si", 0.8981, 0.3663, 0.4731], ["O", 0.7052, 0.4444, 0.5749], ["O", 0.1524, 0.3307, 0.6323], ["O", 0.1233, 0.1194, 0.9844], ["O", 0.1253, 0.6283, 0.4183], ["Si", 0.6109, 0.6459, 0.4691], ["O", 0.3988, 0.4408, 0.5822], ["O", 0.1355, 0.8046, 0.6566], ["O", 0.3695, 0.7218, 0.6386], ["Si", 0.0853, 0.913, 0.7532], ["O", 0.2375, 0.2664, 0.4571], ["O", 0.4935, 0.7291, 0.4766], ["Si", 0.5921, 0.2831, 0.6781], ["Si", 0.3175, 0.4508, 0.8041], ["O", 0.4019, 0.341, 0.8229], ["Al", 0.85, 0.5683, 0.9322], ["Si", 0.8345, 0.0146, 0.5708], ["O", 0.6081, 0.5962, 0.9918], ["Al", 0.7284, 0.7822, 0.8434], ["O", 0.3608, 0.2182, 0.6108], ["O", 0.3639, 0.3802, 0.9923], ["O", 0.4814, 0.773, 0.9629], ["O", 0.5371, 0.3841, 0.7104], ["Al", 0.118, 0.712, 0.7014], ["Al", 0.3362, 0.8314, 0.5531], ["O", 0.0302, 0.9901, 0.7899], ["O", 0.0901, 1.0, 0.4435], ["O", 0.635, 0.1342, 0.4184], ["O", 0.2621, 0.8097, 0.4432], ["O", 0.5747, 0.5319, 0.4403], ["O", 0.7849, 0.1319, 0.5474], ["O", 0.7319, 0.5255, 0.6677], ["O", 0.0169, 0.7726, 0.5826], ["O", 0.199, 0.4355, 0.5301], ["Al", 0.2069, 0.7287, 0.6115], ["O", 0.2321, 0.8563, 0.8404], ["Al", 0.7555, 0.5399, 0.7913], ["O", 0.6498, 0.9279, 0.8135], ["O", 0.0082, 0.2854, 0.4898], ["O", 0.2793, 0.6812, 0.5616], ["O", 0.302, 0.2325, 0.6862], ["O", 0.2613, 0.9321, 0.9575], ["Al", 0.65, 0.5053, 0.6224], ["O", 0.6502, 0.8294, 0.8963], ["O", 0.2109, 0.8894, 0.5844], ["O", 0.7996, 0.6647, 0.8185], ["Al", 0.9268, 0.1089, 0.7853], ["O", 0.4815, 0.9901, 0.92], ["O", 0.3927, 0.3865, 0.4165], ["O", 0.2795, 0.7219, 0.7153], ["O", 0.8874, 0.8752, 0.4201], ["O", 0.6994, 0.0047, 0.9552], ["O", 0.0517, 0.9839, 0.7084], ["O", 0.7606, 0.0029, 0.6134], ["O", 0.5622, 0.2492, 0.5679], ["Al", 0.6079, 0.4823, 0.9429], ["O", 0.5965, 0.8476, 0.6468], ["O", 0.2168, 0.1542, 0.818], ["Si", 0.5065, 0.7621, 0.6178], ["Al", 0.316, 0.586, 0.9195], ["Si", 0.9708, 0.3296, 0.9072], ["Al", 0.5557, 0.6864, 0.8985], ["Al", 0.2775, 0.7151, 0.8555], ["O", 0.9765, 0.2486, 0.8097], ["O", 0.8167, 0.8737, 0.5518], ["Al", 0.1734, 0.9628, 0.6664], ["O", 0.838, 0.9072, 0.8504], ["O", 0.5631, 0.33, 0.9557], ["O", 0.3122, 0.9691, 0.6921], ["O", 0.2906, 0.4827, 0.682], ["O", 0.9585, 0.4777, 0.4465], ["Si", 0.0728, 0.902, 0.564], ["O", 0.0378, 0.5772, 0.6874], ["Al", 0.2485, 0.9902, 0.815], ["O", 0.8729, 0.8801, 0.9893], ["O", 0.0918, 0.2844, 0.8842], ["O", 0.1717, 0.0896, 0.6373], ["O", 0.3679, 0.5974, 0.8184], ["Al", 0.408, 0.8532, 0.4662], ["Si", 0.7565, 0.5257, 0.5377], ["Al", 0.1406, 0.4708, 0.6561], ["O", 0.7221, 0.7207, 0.4474], ["O", 0.3856, 0.751, 0.8968], ["O", 0.9858, 0.0152, 0.5777], ["O", 0.2399, 0.5673, 0.9638], ["O", 0.5771, 0.6366, 0.6081], ["O", 0.5587, 0.3625, 0.6351], ["O", 0.9659, 0.2725, 0.9521], ["Al", 0.2629, 0.5178, 0.5693], ["O", 0.4112, 0.0396, 0.8137], ["O", 0.2165, 0.5937, 0.8804], ["Al", 0.3874, 0.872, 0.9343], ["O", 0.3357, 0.4609, 0.7571], ["Al", 0.5114, 0.9401, 0.788], ["O", 0.7887, 0.5268, 0.7384], ["Al", 0.8791, 0.5108, 0.6933], ["Al", 0.1565, 0.3349, 0.4952], ["Si", 0.2421, 0.2182, 0.6407], ["O", 0.9455, 0.3767, 0.674], ["Al", 0.373, 0.1979, 0.8016], ["O", 0.8007, 0.2934, 0.4453], ["Al", 0.6276, 0.5318, 0.7166], ["Si", 0.7398, 0.8855, 0.6424], ["O", 0.8191, 0.2766, 0.6122], ["O", 0.1778, 0.4199, 0.815], ["Al", 0.1264, 0.2825, 0.8343], ["O", 0.9258, 0.1337, 0.6653], ["O", 0.0467, 0.7762, 0.7431], ["O", 0.8142, 0.921, 0.6839], ["O", 0.5299, 0.1528, 0.6796]]}, "structure_after_r2scan": {"lattice_angstrom": [[10.88, 0.0, 0.0], [0.0, 10.88, 0.0], [0.0, 0.0, 33.528]], "sites_fractional": [["Si", 0.9924, 0.9699, 0.4056], ["Si", 0.2775, 0.2851, 0.4102], ["Si", 0.0162, 0.5256, 0.4044], ["Si", 0.2186, 0.7295, 0.4014], ["Si", 0.5287, 0.0315, 0.403], ["Si", 0.7364, 0.2305, 0.4045], ["Si", 0.4919, 0.4814, 0.4016], ["Si", 0.7739, 0.7782, 0.406], ["Si", 0.1284, 0.3785, 0.3676], ["Si", 0.3734, 0.1331, 0.3679], ["Si", 0.1207, 0.8703, 0.3603], ["Si", 0.3784, 0.6291, 0.3663], ["Si", 0.6302, 0.3709, 0.3631], ["Si", 0.8848, 0.1224, 0.3679], ["Si", 0.6316, 0.8826, 0.365], ["Si", 0.8718, 0.6295, 0.3655], ["Si", 0.0035, 0.2516, 0.3262], ["Si", 0.2527, 0.0034, 0.3254], ["Si", 0.9955, 0.7462, 0.3222], ["Si", 0.2516, 0.5024, 0.3251], ["Si", 0.4983, 0.2496, 0.324], ["Si", 0.7571, 0.0043, 0.3244], ["Si", 0.5031, 0.7545, 0.3254], ["Si", 0.7514, 0.5013, 0.3244], ["Si", 0.125, 0.125, 0.2839], ["Si", 0.375, 0.375, 0.2839], ["Si", 0.125, 0.625, 0.2839], ["Si", 0.375, 0.875, 0.2839], ["Si", 0.625, 0.125, 0.2839], ["Si", 0.875, 0.375, 0.2839], ["Si", 0.625, 0.625, 0.2839], ["Si", 0.875, 0.875, 0.2839], ["Si", 0.0, 0.0, 0.2434], ["Si", 0.25, 0.25, 0.2434], ["Si", 0.0, 0.5, 0.2434], ["Si", 0.25, 0.75, 0.2434], ["Si", 0.5, 0.0, 0.2434], ["Si", 0.75, 0.25, 0.2434], ["Si", 0.5, 0.5, 0.2434], ["Si", 0.75, 0.75, 0.2434], ["Si", 0.125, 0.375, 0.2028], ["Si", 0.375, 0.125, 0.2028], ["Si", 0.125, 0.875, 0.2028], ["Si", 0.375, 0.625, 0.2028], ["Si", 0.625, 0.375, 0.2028], ["Si", 0.875, 0.125, 0.2028], ["Si", 0.625, 0.875, 0.2028], ["Si", 0.875, 0.625, 0.2028], ["Si", 0.0, 0.25, 0.1622], ["Si", 0.25, 0.0, 0.1622], ["Si", 0.0, 0.75, 0.1622], ["Si", 0.25, 0.5, 0.1622], ["Si", 0.5, 0.25, 0.1622], ["Si", 0.75, 0.0, 0.1622], ["Si", 0.5, 0.75, 0.1622], ["Si", 0.75, 0.5, 0.1622], ["Si", 0.125, 0.125, 0.1217], ["Si", 0.375, 0.375, 0.1217], ["Si", 0.125, 0.625, 0.1217], ["Si", 0.375, 0.875, 0.1217], ["Si", 0.625, 0.125, 0.1217], ["Si", 0.875, 0.375, 0.1217], ["Si", 0.625, 0.625, 0.1217], ["Si", 0.875, 0.875, 0.1217], ["Si", 0.9959, 0.9982, 0.0789], ["Si", 0.2522, 0.2481, 0.0779], ["Si", 0.0014, 0.4961, 0.0807], ["Si", 0.2436, 0.755, 0.0807], ["Si", 0.497, 0.0019, 0.0784], ["Si", 0.7546, 0.2434, 0.0812], ["Si", 0.4976, 0.5025, 0.0842], ["Si", 0.7472, 0.7527, 0.0838], ["Si", 0.1179, 0.3706, 0.0369], ["Si", 0.3786, 0.1243, 0.0325], ["Si", 0.1126, 0.8652, 0.0367], ["Si", 0.3708, 0.6256, 0.0442], ["Si", 0.6177, 0.3672, 0.0473], ["Si", 0.8703, 0.1227, 0.0355], ["Si", 0.6247, 0.8687, 0.0407], ["Si", 0.8714, 0.6282, 0.0452], ["Si", 0.0206, 0.2203, 0.9941], ["Si", 0.2218, 0.0083, 0.998], ["Si", 0.955, 0.7557, 0.9963], ["Si", 0.2666, 0.4878, 0.0036], ["Si", 0.4862, 0.2939, 0.9969], ["Si", 0.7611, 0.9718, 0.998], ["Si", 0.521, 0.7157, 0.0041], ["Si", 0.7283, 0.5097, 0.0127], ["O", 0.9415, 0.4698, 0.9058], ["Al", 0.3971, 0.0971, 0.7082], ["O", 0.5639, 0.6941, 0.8437], ["O", 0.7258, 0.2628, 0.6843], ["O", 0.8512, 0.0842, 0.7389], ["O", 0.6488, 0.5921, 0.5108], ["O", 0.7822, 0.1359, 0.8163], ["Si", 0.8365, 0.2788, 0.8321], ["O", 0.3825, 0.2071, 0.7491], ["O", 0.4691, 0.9692, 0.7375], ["Si", 0.4537, 0.3139, 0.5937], ["Al", 0.3469, 0.8571, 0.7307], ["Si", 0.7321, 0.0123, 0.8412], ["O", 0.4656, 0.8401, 0.5781], ["Si", 0.6223, 0.9701, 0.9145], ["O", 0.6667, 0.0668, 0.8799], ["Al", 0.3556, 0.3551, 0.7169], ["Si", 0.8621, 0.7554, 0.576], ["Al", 0.7143, 0.2608, 0.5704], ["O", 0.2239, 0.9231, 0.7628], ["O", 0.0722, 0.8903, 0.5159], ["O", 0.7723, 0.4631, 0.968], ["O", 0.8054, 0.7643, 0.6209], ["Si", 0.8949, 0.0276, 0.6975], ["Al", 0.166, 0.9121, 0.476], ["O", 0.4737, 0.5433, 0.9183], ["O", 0.5145, 0.631, 0.6994], ["O", 0.6945, 0.5942, 0.913], ["O", 0.4693, 0.9704, 0.4419], ["O", 0.4499, 0.7811, 0.7793], ["O", 0.5861, 0.5647, 0.7763], ["O", 0.9413, 0.6759, 0.9558], ["O", 0.3122, 0.9081, 0.5055], ["Si", 0.8503, 0.2602, 0.6567], ["O", 0.8178, 0.4195, 0.5101], ["O", 0.8508, 0.2678, 0.8792], ["Al", 0.368, 0.6234, 0.6828], ["O", 0.1666, 0.5663, 0.6122], ["O", 0.771, 0.3915, 0.8119], ["O", 0.8419, 0.6248, 0.5554], ["Si", 0.4953, 0.6543, 0.8021], ["Si", 0.893, 0.3643, 0.472], ["O", 0.6994, 0.4428, 0.574], ["O", 0.1414, 0.3281, 0.6325], ["O", 0.1243, 0.1157, 0.9833], ["O", 0.1205, 0.6273, 0.4187], ["Si", 0.6034, 0.6461, 0.4685], ["O", 0.3921, 0.4407, 0.581], ["O", 0.1291, 0.8009, 0.6551], ["O", 0.3638, 0.72, 0.6377], ["Si", 0.0768, 0.9087, 0.7519], ["O", 0.2306, 0.2612, 0.4555], ["O", 0.486, 0.7283, 0.4779], ["Si", 0.582, 0.2784, 0.6764], ["Si", 0.3124, 0.4469, 0.8026], ["O", 0.3957, 0.336, 0.8213], ["Al", 0.8491, 0.566, 0.9328], ["Si", 0.8276, 0.0128, 0.5696], ["O", 0.6069, 0.5909, 0.9919], ["Al", 0.722, 0.7795, 0.8443], ["O", 0.3516, 0.2187, 0.6096], ["O", 0.3632, 0.3786, 0.992], ["O", 0.493, 0.7646, 0.9586], ["O", 0.5297, 0.38, 0.7091], ["Al", 0.111, 0.7076, 0.6999], ["Al", 0.3312, 0.8317, 0.5514], ["O", 0.0209, 0.9858, 0.7884], ["O", 0.0829, 0.0008, 0.4428], ["O", 0.631, 0.1323, 0.4185], ["O", 0.2556, 0.8089, 0.4429], ["O", 0.5664, 0.5312, 0.4405], ["O", 0.7788, 0.1313, 0.5468], ["O", 0.7255, 0.5197, 0.6666], ["O", 0.0117, 0.7707, 0.5809], ["O", 0.1947, 0.4332, 0.5282], ["Al", 0.2008, 0.7275, 0.6096], ["O", 0.2245, 0.8498, 0.8396], ["Al", 0.7495, 0.539, 0.7906], ["O", 0.6405, 0.9306, 0.8125], ["O", 0.0024, 0.2844, 0.4898], ["O", 0.274, 0.6816, 0.56], ["O", 0.293, 0.2302, 0.6853], ["O", 0.2649, 0.9246, 0.9605], ["Al", 0.6434, 0.5018, 0.6213], ["O", 0.6484, 0.8291, 0.8954], ["O", 0.2051, 0.8881, 0.5837], ["O", 0.7912, 0.6653, 0.8173], ["Al", 0.9172, 0.1046, 0.7843], ["O", 0.4781, 0.9859, 0.9193], ["O", 0.3875, 0.3859, 0.4172], ["O", 0.2725, 0.7181, 0.714], ["O", 0.8824, 0.8743, 0.4202], ["O", 0.697, 0.0022, 0.9549], ["O", 0.044, 0.9801, 0.7071], ["O", 0.7524, 0.0, 0.6119], ["O", 0.5548, 0.2478, 0.5667], ["Al", 0.6074, 0.4793, 0.9433], ["O", 0.5902, 0.8443, 0.6458], ["O", 0.2088, 0.1488, 0.8169], ["Si", 0.5001, 0.7594, 0.6167], ["Al", 0.3142, 0.5784, 0.9189], ["Si", 0.9675, 0.3261, 0.9066], ["Al", 0.5516, 0.6869, 0.902], ["Al", 0.2711, 0.71, 0.856], ["O", 0.9698, 0.244, 0.8084], ["O", 0.811, 0.8722, 0.5503], ["Al", 0.166, 0.9591, 0.6647], ["O", 0.8306, 0.9074, 0.8485], ["O", 0.5627, 0.3276, 0.9565], ["O", 0.3025, 0.9658, 0.6914], ["O", 0.2874, 0.4809, 0.6801], ["O", 0.9531, 0.4767, 0.446], ["Si", 0.0672, 0.9014, 0.5629], ["O", 0.0325, 0.5719, 0.6852], ["Al", 0.2402, 0.9844, 0.8145], ["O", 0.8731, 0.8786, 0.9875], ["O", 0.0873, 0.2826, 0.8826], ["O", 0.1649, 0.0869, 0.6361], ["O", 0.3629, 0.5919, 0.8173], ["Al", 0.4021, 0.852, 0.4653], ["Si", 0.7509, 0.5236, 0.5364], ["Al", 0.14, 0.4711, 0.6541], ["O", 0.7139, 0.7218, 0.447], ["O", 0.3771, 0.7465, 0.8972], ["O", 0.9786, 0.0126, 0.5775], ["O", 0.238, 0.5629, 0.9632], ["O", 0.5703, 0.6332, 0.6076], ["O", 0.5509, 0.3596, 0.6338], ["O", 0.9666, 0.2688, 0.9514], ["Al", 0.2578, 0.5183, 0.5665], ["O", 0.402, 0.0345, 0.8125], ["O", 0.216, 0.5833, 0.8793], ["Al", 0.3857, 0.8674, 0.9344], ["O", 0.3301, 0.4575, 0.7555], ["Al", 0.5036, 0.9365, 0.7868], ["O", 0.7812, 0.525, 0.7375], ["Al", 0.8722, 0.5061, 0.6923], ["Al", 0.1518, 0.3308, 0.4936], ["Si", 0.2333, 0.2165, 0.6399], ["O", 0.933, 0.3685, 0.6755], ["Al", 0.3646, 0.1925, 0.8005], ["O", 0.7954, 0.2905, 0.4449], ["Al", 0.6212, 0.5277, 0.7158], ["Si", 0.7331, 0.8821, 0.6408], ["O", 0.8086, 0.275, 0.6119], ["O", 0.172, 0.4145, 0.8125], ["Al", 0.1198, 0.2786, 0.8327], ["O", 0.917, 0.1287, 0.6641], ["O", 0.0387, 0.7722, 0.7411], ["O", 0.807, 0.9163, 0.6824], ["O", 0.5176, 0.1493, 0.6778]]}, "definitions": "The barrier for holes is the channel's valence edge less the insulator's, and that for electrons is the insulator's conduction edge less the channel's. By our own rule, the glass's valence edge passes over one filled level for every 20 anions, which in oxides usually puts it 0.2 to 0.7 eV under the highest, and with nitrogen can put it further. Its conduction edge passes over up to as many empty levels that are spread over fewer than ten atoms.", "run_times": ["r²SCAN and HSE06 on the channel's crystal in our DFT code (8 atoms): 26 s on 16 vCPUs (Intel Xeon).", "melt, quench and vibrations of the glass with PET-MAD, 6 runs (116 atoms): 2,317 to 2,415 s each on 4 vCPUs (AMD EPYC).", "r²SCAN relaxation of the glass in our DFT code, 6 runs (116 atoms): 118 to 211 s each on 16 vCPUs (AMD EPYC, Intel Xeon).", "levels of the glass in our DFT code, once with HSE06 and twice with dielectric-dependent PBE0, 6 runs (116 atoms): 167 to 314 s each on 16 vCPUs (AMD EPYC, Intel Xeon).", "melt and quench of the insulator on the channel with PET-MAD, 10 runs (239 atoms): 591 to 939 s each on 16 vCPUs (Intel Xeon).", "r²SCAN relaxation of the stack in our DFT code, 10 runs (239 atoms): 81 to 166 s each on 16 vCPUs (AMD EPYC)."]}